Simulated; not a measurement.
{"formula": "Ca2Mg3Au2Ga", "space_group": "Cm", "property": "electric field gradients and quadrupole couplings", "method": {"name": "r²SCAN", "program": "dft", "known_error": "These runs use's own PAW data, which differ from the ground state's."}, "notes": ["The gradients are for atoms at rest. Vzz is the tensor's principal value of largest size. A coupling is the size of eQVzz/h, for the isotope's tabulated quadrupole moment Q (Stone, IAEA, INDC(NDS)-0833, 2021). A site's number counts its element's sites in the structure's order.", "Spin–orbit coupling is left out, which can move the gradients at and beside Au. In our tests it moved some heavy elements' by next to nothing, and Bi's in Bi₂Se₃ by over half."], "caution": "Some of these results are doubtful; see the notes after them.", "structure": {"cell": {"a": 10.517, "b": 4.326, "c": 7.986, "beta": 91.17}, "sites": [["Ca", "2a", 0, 0, 0], ["Ca", "2a", 0.1205, 0, 0.5256], ["Mg", "2a", 0.4062, 0, 0.3152], ["Mg", "2a", 0.4073, 0, 0.707], ["Mg", "2a", 0.713, 0, 0.2001], ["Au", "2a", 0.2843, 0, 0.0036], ["Au", "2a", 0.8317, 0, 0.5169], ["Ga", "2a", 0.7045, 0, 0.816]], "relaxed_in": "r²SCAN", "starting_structure": "a calculated one from the Open Quantum Materials Database"}, "values": {"sites": {"Ca1": {"Vzz_1e21_V_per_m2": 2.78, "asymmetry": 0.63, "isotope": "43Ca", "quadrupole_coupling_size_MHz": 2.75, "highest_NQR_line_MHz": 0.564}, "Ca2": {"Vzz_1e21_V_per_m2": 2.37, "asymmetry": 0.71, "isotope": "43Ca", "quadrupole_coupling_size_MHz": 2.33, "highest_NQR_line_MHz": 0.473}, "Mg1": {"Vzz_1e21_V_per_m2": -1.24, "asymmetry": 0.71, "isotope": "25Mg", "quadrupole_coupling_size_MHz": 5.98, "highest_NQR_line_MHz": 1.66}, "Mg2": {"Vzz_1e21_V_per_m2": -1.04, "asymmetry": 0.94, "isotope": "25Mg", "quadrupole_coupling_size_MHz": 4.99, "highest_NQR_line_MHz": 1.33}, "Mg3": {"Vzz_1e21_V_per_m2": 1.02, "asymmetry": 0.51, "isotope": "25Mg", "quadrupole_coupling_size_MHz": 4.91, "highest_NQR_line_MHz": 1.41}, "Au1": {"Vzz_1e21_V_per_m2": 16.4, "asymmetry": 0.24, "Vzz_axis": "at 47° to its shortest bond (to Mg)", "isotope": "197Au", "quadrupole_coupling_size_MHz": 217, "highest_NQR_line_MHz": 110}, "Au2": {"Vzz_1e21_V_per_m2": -13.7, "asymmetry": 0.92, "Vzz_axis": "at 61° to its shortest bond (to Mg)", "isotope": "197Au", "quadrupole_coupling_size_MHz": 181, "highest_NQR_line_MHz": 102}, "Ga": {"Vzz_1e21_V_per_m2": -1.9, "asymmetry": 0.88, "isotope": "69Ga", "quadrupole_coupling_size_MHz": 7.85, "highest_NQR_line_MHz": 4.4}}}, "ground_state": {"method": "r²SCAN", "program": "dft", "energy_above_hull_meV_per_atom": 52, "magnetic_order": "none"}, "notes_on_the_results": {"notes": ["By Löwdin's projections in the DFT code, Au1's d orbitals hold 9.70 electrons, and dxy + dx²−y² − (dxz + dyz)/2 − dz² is −0.02, with z along the axis of Vzz; Au2's d orbitals hold 9.74 electrons, and dxy + dx²−y² − (dxz + dyz)/2 − dz² is +0.02, with z along the axis of Vzz. These counts move charge from anions to cations, so they compare only between sites with like neighbours, and to about 0.03 electron. A positive imbalance makes Vzz more positive, but uneven p orbitals, which aren't counted, often outweigh it.", "The gradient at Au1 and Au2 is less sure than the known error says. Those of linear gold(I) were 11 to 38% too small, and those of square-planar gold(III) up to 1.9 mm/s off, most of all where the measured one is near zero.", "At Ca1, Ca2, Mg1, Mg2, Mg3 and Ga, a coarser mesh of k-points may change the gradient by up to a quarter, or by 0.04 × 10²¹ V/m² where it is small.", "Where the asymmetry is near 1, Vzz's sign and axis say little."]}, "run_times": {"this_property": ["r²SCAN single point with electric field gradients (8 atoms, 2,240 k-points): 90 s on 16 vCPUs (Intel Xeon).", "r²SCAN single point with electric field gradients on a coarser k-mesh as a check (8 atoms, 1,024 k-points): 1.9 min on 4 vCPUs (Intel Xeon).", "r²SCAN single point (8 atoms, 540 k-points): 35 s on 16 vCPUs (Intel Xeon).", "Together these used 41 vCPU-minutes."]}}